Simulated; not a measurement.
{"formula": "CoZn5", "space_group": "Cm", "property": "relaxed structure and formation energy", "method": {"name": "r²SCAN", "program": "dft", "known_error": "On magnetic metals in our tests, it missed measured formation enthalpies by 0.08 eV per atom and volumes by 2% on average. Its competing phases and elements may have used any of our builds. Put on one zero, their energies agreed within 0.13 meV per atom in nine of ten, but about one magnetic run in fifty ended in another state."}, "notes": ["A learned potential took the relaxation's first steps, and DFT finished it. No distortion of lower symmetry was looked for, except any that an order of spins or orbitals brings, so the crystal may be unstable against one.", "The hull is built from a list of measured and predicted phases of these elements, in the same method. Most of those were relaxed by a learned potential and then loosely by DFT, which in a few left the potential's cell as it was.", "In our tests the cohesive energies of 22 transition metals missed by 0.4 eV per atom on average, and a compound carries its elements' errors in proportion.", "The states at the Fermi level are averaged over about 0.1 eV.", "A label such as Zn1 counts that element's sites, in the structure's order.", "The formation energy is relative to ferromagnetic fcc Co (lower in r²SCAN than its usual form) and hcp Zn.", "r²SCAN puts the magnetic metals Cr, Fe and Co too low in energy beside many of their compounds, so one that has been made can seem unstable, most of all where that element is among its competing phases. In our tests, the formation energies of CoSb, Co₂P, Zr₂Co, HfCo₂, FeGe, FeSi and Cr₃Si lay about 0.1 to 0.2 eV per atom above measured ones, but those of Pt's alloys with Cr or Fe (CrPt₃, FePt, FePt₃ and Fe₃Pt) lay about as far below.", "r²SCAN can give a metal moments that are too large, or that the real one lacks, and can choose the wrong order."], "caution": "Some of these results are doubtful; see the notes after them.", "structure": {"cell": {"a": 9.754, "b": 2.628, "c": 6.365, "beta": 103.86}, "sites": [["Co", "2a", 0, 0, 0], ["Zn", "2a", 0.0596, 0, 0.6256], ["Zn", "2a", 0.3394, 0, 0.6788], ["Zn", "2a", 0.3964, 0, 0.2768], ["Zn", "2a", 0.6658, 0, 0.3324], ["Zn", "2a", 0.7233, 0, 0.9561]], "relaxed_in": "r²SCAN", "before_relaxation": {"source": "a calculated one from the Alexandria database", "space_group": "Cm", "cell": {"a": 9.79, "b": 2.74, "c": 6.365, "beta": 105.25}, "sites": [["Co", "2a", 0, 0, 0], ["Zn", "2a", 0.0522, 0, 0.6183], ["Zn", "2a", 0.3407, 0, 0.6941], ["Zn", "2a", 0.3949, 0, 0.258], ["Zn", "2a", 0.6655, 0, 0.3311], ["Zn", "2a", 0.7124, 0, 0.9516]]}}, "values": {"formation_energy_eV_per_atom": -0.004, "energy_above_hull_meV_per_atom": 62, "cohesive_energy_eV_per_atom": 2.02, "band_gap_eV": 0.0, "states_at_fermi_level_per_eV_per_atom": 0.34, "unenhanced_sommerfeld_coefficient_mJ_per_K2_per_mol_of_atoms": 0.8, "density_g_per_cm3": 8.09, "volume_Å3_per_atom": 13.2, "magnetic_order": "antiferromagnetic", "kind_of_order_is_decided_in_this_method": false, "net_moment_μB_per_formula_unit": 0.0, "dimensions_of_bonding": 3, "is_polar": true, "nearest_neighbours_Å": {"Zn–Zn": 2.57, "Co–Zn": 2.59}, "neighbours": {"Co": "10 Zn at 2.59 to 2.68 Å and 2 Co at 2.63 Å [anticuboctahedron]", "Zn1": "1 Co at 2.59 Å and 11 Zn at 2.61 to 2.74 Å [anticuboctahedron]", "Zn2": "10 Zn at 2.61 to 2.77 Å and 2 Co at 2.61 Å [anticuboctahedron]", "Zn3": "10 Zn at 2.57 to 2.74 Å and 2 Co at 2.59 Å [anticuboctahedron]", "Zn4": "10 Zn at 2.57 to 2.77 Å and 2 Co at 2.68 Å [anticuboctahedron]", "Zn5": "9 Zn (1 at 2.59, 2 at 2.63 and 6 at 2.66 Å) and 3 Co (2 at 2.62 and 1 at 2.65 Å) [anticuboctahedron]"}, "lowest_mixture_of_other_formulas": [{"formula": "Co2Zn11", "space_group": "I-43m", "share_of_atoms": 0.948, "formation_energy_eV_per_atom": -0.065, "structure_is_from": "the Materials Project"}, {"formula": "Co2Zn3", "space_group": "P4_132", "share_of_atoms": 0.052, "formation_energy_eV_per_atom": -0.069, "structure_is_from": "our own calculations"}], "energy_above_that_mixture_meV_per_atom": 62}, "notes_on_the_results": {"notes": ["Another structure of this formula, one from Alexandria in space group Cmmm, lies 3 meV per atom above the crystal, which counts as a tie, and has nearly the same volume.", "The magnetic order is undecided, since the lowest states are too close to rank with confidence."]}, "run_times": {"relaxation_and_ground_state": ["The learned potential PET-OMat, first guess at the structure, which DFT may not use (6 atoms): 14 s on 4 vCPUs (AMD EPYC).", "r²SCAN single point, 4 runs (6 atoms): from 15 s (120 k-points, spin-polarised) to 38 s (640 k-points, spin-polarised, light settings) on 4 vCPUs (Intel Xeon), summing to 1.8 min.", "r²SCAN single point, 12 runs (spin-polarised): from 6 s (12 atoms, 320 k-points, light settings) to 57 s (24 atoms, 160 k-points, light settings) on 16 vCPUs, summing to 5.6 min.", "r²SCAN relaxation, 5 runs (spin-polarised): from 38 s (6 atoms, 480 k-points, 6 steps) to 2.0 min (6 atoms, 1,152 k-points, 5 steps) on 16 vCPUs (Intel Xeon), summing to 5.4 min.", "r²SCAN single point with band energies (12 atoms, 576 k-points, bands at 403 k-points, spin-polarised): 2.2 min on 16 vCPUs (Intel Xeon).", "Together these used 3.7 vCPU-hours."]}}